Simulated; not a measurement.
{"formula": "MnSnGeO5", "space_group": "C2/c", "property": "dielectric response", "method": {"name": "r²SCAN+U (U = 1.7 eV on Mn) finite displacements for the vibrations and the Born charges, by forces and Berry phases, and HSE06 perturbation theory for the electronic permittivity, at 0 K, in its magnetic order", "program": "dft", "known_error": "In our tests of this method on magnetic insulators in which HSE06 gave a value, most of them with a U, the electronic permittivity was typically 5% from the measured one (12 crystals, whose mean errors reached 10%), and the static one typically 7% (15, many measured at room temperature, whose mean errors reached 21%)."}, "notes": ["The indices and the reflectance, at normal incidence, hold well below the gap and above the vibrations, and the polarisability is by Clausius and Mossotti's relation. A single permittivity is a mean over directions, and the single index and the reflectance follow from the mean electronic permittivity. The principal indices are listed lowest first, and the birefringence is their spread.", "Tensors have x along a and y in the plane of a and b, and a Born tensor is that of the atom at its site's listed position, with a row for each direction of the field. An element's sites are numbered in the structure's order.", "The listed frequencies are harmonic, at Γ and transverse, with each degenerate set given once, and a negative one is imaginary. Stability away from Γ wasn't calculated.", "The values leave out spin–orbit coupling.", "The remaining notes are on the crystal's structure and ground state.", "In our tests on oxides of divalent Mn or Ni, the gap in r²SCAN with a U was mostly too narrow, by up to 1.8 eV.", "r²SCAN+U can choose the wrong magnetic order, or give one to a crystal that really has none."], "caution": "Some of these results are doubtful; see the notes after them.", "structure": {"cell": {"a": 6.681, "b": 8.808, "c": 7.299, "beta": 113.77}, "sites": [["Mn", "4e", 0, 0.3312, 0.25], ["Sn", "4a", 0, 0, 0], ["Ge", "4e", 0, 0.6767, 0.25], ["O", "4e", 0, 0.0967, 0.25], ["O", "8f", 0.126, 0.2077, 0.6322], ["O", "8f", 0.1737, 0.4527, 0.9232]], "relaxed_in": "r²SCAN+U (U = 1.7 eV on Mn)", "starting_structure": "a calculated one from the Alexandria database"}, "values": {"static_permittivity": null, "electronic_permittivity": 3.57, "ionic_permittivity": null, "refractive_index": 1.89, "principal_refractive_indices": [1.86, 1.886, 1.92], "birefringence": 0.06, "reflectance_below_the_gap": 0.095, "electronic_polarisability_Å3_per_formula_unit": 10.8, "static_permittivity_tensor": null, "electronic_permittivity_tensor": [[3.52, 0, 0.05], [0, 3.69, 0], [0.05, 0, 3.5]], "born_charges_e": [{"site": "Mn", "mean": 2.52, "tensor": [[2.54, 0, 0.31], [0, 2.86, 0], [0.23, 0, 2.15]]}, {"site": "Sn", "mean": 4.18, "tensor": [[4.11, 0.04, -0.2], [0.07, 4.09, 0], [0.4, 0.12, 4.35]]}, {"site": "Ge", "mean": 3.29, "tensor": [[3.17, 0, 0.26], [0, 3.65, 0], [-0.38, 0, 3.05]]}, {"site": "O1", "mean": -2.02, "tensor": [[-1.6, 0, 0.51], [0, -2.1, 0], [0.42, 0, -2.37]]}, {"site": "O2", "mean": -2.0, "tensor": [[-1.94, 0.32, 0.13], [0.25, -2.24, -0.48], [0.14, -0.43, -1.83]]}, {"site": "O3", "mean": -1.98, "tensor": [[-2.18, -0.37, -0.58], [-0.33, -2.01, -0.19], [-0.48, -0.24, -1.76]]}], "infrared_active_frequencies_cm-1": [44, 92, 92, 142, 174, 197, 207, 212, 239, 273, 275, 281, 287, 368, 406, 417, 443, 475, 543, 675, 730, 757, 791, 836], "permittivity_that_each_adds": null, "other_optical_frequencies_cm-1": [-86, 24, 115, 144, 153, 194, 218, 242, 274, 309, 314, 414, 434, 448, 480, 531, 632, 720, 752, 835, 835], "highest_polar_longitudinal_frequency_cm-1": 852}, "ground_state": {"method": "r²SCAN+U", "program": "dft", "energy_above_hull_meV_per_atom": 44, "magnetic_order": "antiferromagnetic"}, "notes_on_the_results": {"notes": ["Those differ slightly, which adds to the error of any difference between the runs, and can by itself fail a check.", "Perturbation theory here doesn't take r²SCAN with spin, so the electronic permittivity is HSE06's, on the same structure. The field's k-mesh was a little too coarse. So HSE06's response is corrected by half of the change that PBEsol+U shows from that mesh to a converged one, since HSE06's electronic permittivity changed by about that share in our tests. Uncorrected, the mean electronic permittivity is 3.55.", "The static permittivity is too unsure to count as a result. A vibration at Γ is imaginary, at 86i cm⁻¹, so in r²SCAN+U the crystal would distort, unless zero-point motion or heat holds it. The ions' response holds only at a minimum. Moving the atoms along the vibration at 86i cm⁻¹ would lower the space group to P-1. As calculated, the static permittivity would be 12.4 along b, and from 11.5 to 50.4 in the plane of a and c, with a mean of 24.8.", "The lowest optical vibration's kinetic energy is 73% O and 23% Mn, and the highest one's 97% O.", "By site, the lowest vibration's kinetic energy is 39% O3, 33% O2 and 23% Mn.", "The structure's symmetry forbids piezoelectricity.", "For comparison, the crystal was relaxed again and calculated wholly in PBEsol, with a U of 3.9 eV on Mn. Its volume there is 0.2% larger. Its gap on the k-mesh is then 1.84 eV. That gives a mean electronic permittivity of 4.13 and no firm static one, with the lowest vibration at 77i cm⁻¹. That relaxation, and any run in PBEsol with phonons or Berry phases, count in this record's times, but not in its values."]}, "run_times": {"this_property": ["r²SCAN+U finite-difference Γ-point phonons with their ground state (16 atoms, 84 k-points, spin-polarised): 12 min on 16 vCPUs (Intel Xeon).", "r²SCAN+U single point with Berry-phase polarisation, 28 runs (16 atoms, 144 k-points, spin-polarised): 20 to 94 s each on 16 vCPUs (Intel Xeon), summing to 20 min.", "HSE06 single point (16 atoms, 24 k-points, spin-polarised): 66 s on 16 vCPUs (Intel Xeon).", "HSE06 DFPT permittivity and Born charges with their ground state (16 atoms, 24 k-points, spin-polarised): 34 min on 16 vCPUs (Intel Xeon).", "PBEsol+U single point (16 atoms, 48 k-points, spin-polarised): 16 s on 4 vCPUs (AMD EPYC).", "PBEsol+U single point, 2 runs (16 atoms, 245 k-points, spin-polarised): 20 to 23 s each on 16 vCPUs.", "PBEsol+U single point with band energies, 6 runs (16 atoms, 245 k-points, spin-polarised): from 18 s (bands at 20 k-points) to 41 s (bands at 108 k-points) on 16 vCPUs, summing to 2.8 min.", "PBEsol+U DFPT permittivity and Born charges with their ground state (16 atoms, 24 k-points, spin-polarised): 88 s on 16 vCPUs (Intel Xeon).", "PBEsol+U DFPT permittivity and Born charges with their ground state (16 atoms, 84 k-points, further k-points of its own for the field's response, spin-polarised): 1.7 min on 16 vCPUs (Intel Xeon).", "PBEsol+U relaxation (16 atoms, 48 k-points, spin-polarised, 5 steps): 14 s on 16 vCPUs (AMD EPYC).", "PBEsol+U DFPT Γ-point phonons, permittivity and Born charges with their ground state (16 atoms, 84 k-points, further k-points of its own for the field's response, spin-polarised): 3.6 min on 16 vCPUs (Intel Xeon).", "Together these used 21 vCPU-hours."]}}